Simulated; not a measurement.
{"formula": "ScMg2Pd", "space_group": "F-43m", "property": "plasma frequency and Fermi velocity", "method": {"name": "r²SCAN", "program": "The DFT code and BoltzTraP2 26.3.1", "known_error": "In our tests on 28 metals, its plasma frequencies missed the measured ones by 13% in the median and were mostly too high, most of all in the magnets Fe and FeSn, at 1.7 and 2.6 times the measured."}, "notes": ["BoltzTraP2 interpolated the bands from 220 irreducible k-points. The sums over the Fermi surface are at 300 K, without spin–orbit coupling. The plasma frequency is Drude's, unscreened. All electrons are taken to have one mean free path λ, which isn't calculated. Correlations that make electrons heavier are left out."], "caution": "The crystal's structure or ground state is in some doubt; see the notes after the results.", "values": {"plasma_frequency_eV": 4.38, "rms_fermi_velocity_1e5_m_per_s": 4.34, "resistivity_times_mean_free_path_1e-16_ohm_m2": 11.7}, "structure": {"cell": {"a": 6.7}, "sites": [["Sc", "4a", 0, 0, 0], ["Mg", "4b", 0.5, 0.5, 0.5], ["Mg", "4c", 0.25, 0.25, 0.25], ["Pd", "4d", 0.75, 0.75, 0.75]], "relaxed_in": "r²SCAN", "starting_structure": "a calculated one from the Open Quantum Materials Database"}, "ground_state": {"method": "r²SCAN", "program": "dft", "energy_above_hull_meV_per_atom": 76, "magnetic_order": "none"}, "notes_on_the_results": {"notes": ["On their own k-mesh, these sums have 0.73 states per eV and atom at the Fermi level.", "The remaining notes are on the crystal's structure and ground state.", "Another structure of this formula, one from OQMD in space group Cmcm, lies 59 meV per atom below the crystal."]}, "run_times": {"this_property": ["r²SCAN single point with band energies, 5 runs (4 atoms, 9×9×9 k-mesh): from 10 s (bands at 104 k-points) to 19 s (bands at 320 k-points) on 4 vCPUs (Intel Xeon), summing to 80 s.", "BoltzTraP2, band interpolation and Boltzmann transport, 3 runs (4 atoms, 4 bands): from 7 s (104 irreducible k-points) to 8 s (220 irreducible k-points) on 4 vCPUs (AMD EPYC), summing to 23 s.", "Together these used 6.9 vCPU-minutes."]}}